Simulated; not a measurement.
{"formula": "Zn5Se4S", "space_group": "R3m", "property": "point defect", "of": {"defect": "F on S's site"}, "method": {"name": "DD-RSH-CAM supercell at one k-point, with the atoms held where r²SCAN left them after a search in PBEsol, and corrected for its size", "program": "VASP 6.6.1, with our DFT code for the band gap and the permittivities, and pydefect 0.10.1 for the correction", "known_error": "Seventeen donors' levels were 0.19 eV from measured ones on average, but the six deeper than 0.1 eV were 0.4 off and the worst 1.7."}, "notes": ["Charges from +1 to −1 were calculated, in a supercell of 70 atoms whose images lie 10.5 Å apart. There, at one mean-value k-point, away from Γ, VASP relaxed nine defect structures with PBEsol, and then, with r²SCAN, the best at each charge that the defect held. A relaxation stops, often at its first step in the second functional, once it is predicted to gain under 4 meV more in the first or 8 meV in the second, and that gain is counted. One that runs out of steps may have up to 50 meV left. The size correction (after Kumagai and Oba) uses a static permittivity of 9.3 to 9.4 by axis.", "VASP then ran DD-RSH-CAM on four of the defect's structures and on the perfect cell, with the atoms held. Those are the states that were stable in r²SCAN or might become so, and the hybrid hasn't tested any other charge. The valence-band top is the perfect cell's highest level, moved by r²SCAN's step from its k-point to the true top, and the gap of 3.1 eV is DD-RSH-CAM's by our DFT code. DD-RSH-CAM's share of exact exchange falls from 100% at short range to 16% at long range, which is the inverse of the crystal's electronic permittivity, and is half way between at 0.4 Å.", "Only the nearest neighbours are listed, so longer bonds may be left out.", "The remaining notes are on the crystal's structure and ground state.", "The gap in r²SCAN is typically 20 to 30% too narrow, by our tests."], "values": {"host_band_gap_eV": 3.08, "stable_charges": [1, -1], "transition_levels": [{"charges": "+1/-1", "above_valence_band_eV": 2.5, "below_conduction_band_eV": 0.58}]}, "structure": {"cell": {"a": 3.967, "c": 48.6}, "sites": [["Zn", "3a", 0, 0, 0], ["Zn", "3a", 0, 0, 0.1978], ["Zn", "3a", 0, 0, 0.3956], ["Zn", "3a", 0, 0, 0.5988], ["Zn", "3a", 0, 0, 0.7968], ["Se", "3a", 0, 0, 0.1474], ["Se", "3a", 0, 0, 0.5484], ["Se", "3a", 0, 0, 0.7464], ["Se", "3a", 0, 0, 0.9495], ["S", "3a", 0, 0, 0.3476]], "relaxed_in": "r²SCAN", "starting_structure": "a calculated one from the Materials Project"}, "ground_state": {"method": "r²SCAN", "program": "our DFT code", "energy_above_hull_meV_per_atom": 8, "magnetic_order": "none"}, "repeats": [{"of": "the study of a defect in DD-RSH-CAM", "report": ["Our DFT code repeated one DD-RSH-CAM run for each charge that counts, on the structure that was picked from VASP's runs, with its own PAW files. Counting from the valence-band top, it has (+1/−1) at 2.39 eV (2.50 eV). VASP's values are in brackets. The gap, the step from the supercell's k-point to the true valence-band top and the permittivity weren't repeated. Our DFT code's orbitals weren't examined, so VASP's runs decide which states count."], "run_times": {"this_calculation": ["Our DFT code, DD-RSH-CAM single point, 4 runs (70 atoms, 1 k-point): from 11 min to 25 min (spin-polarised) on 16 vCPUs, summing to 64 min.", "pydefect, finite-size charge corrections, 2 runs: 3 s each on 4 vCPUs (AMD EPYC).", "Our DFT code, r²SCAN single point with band energies (10 atoms, 100 k-points, bands at 26 k-points): 17 s on 4 vCPUs (AMD EPYC).", "Together these used 17 vCPU-hours."]}}], "notes_on_the_results": {"notes": ["As the Fermi level rises through the gap, the defect's charge goes from +1 to −1. (+1/−1) lies 2.50 eV above the valence-band top and 0.58 eV below the conduction-band bottom. It takes more than one electron at once (negative U), and there the charge 0 lies 0.35 eV higher.", "Counting from the valence-band top, the study from r²SCAN's energies, in HSE06's gap of 2.5 eV, has (+1/−1) at 1.93 eV. That puts (+1/−1) 0.52 eV below HSE06's conduction-band bottom.", "At a charge of +1, it has 2 Zn at 2.01 Å, where S had 4 Zn at 2.33 to 2.39 Å (of which 2 Zn are now 3.45 Å away), and lies 0.7 Å off the site. At a charge of −1, it has 3 Zn at 2.04 to 2.51 Å, where S had 4 Zn at 2.33 to 2.39 Å (of which 1 Zn is now 3.20 Å away), and lies 1.1 Å off the site, and one Zn atom has moved 0.9 Å towards the defect's site."]}, "run_times": {"this_property": ["Our DFT code, r²SCAN DFPT permittivity and Born charges with their ground state (10 atoms, 100 k-points, further k-points of its own for the field's response): 42 s on 16 vCPUs (AMD EPYC).", "Our DFT code, RPA@r²SCAN dielectric matrix at one q-point with its ground state (10 atoms, 4 k-points, 921 empty bands, 150 eV screening cutoff): 14 s on 16 vCPUs (AMD EPYC).", "Our DFT code, DD-RSH-CAM single point (10 atoms, 49 k-points): 46 s on 16 vCPUs (AMD EPYC).", "Our DFT code, r²SCAN single point (10 atoms, 49 k-points): 9 s on 4 vCPUs (AMD EPYC).", "Our DFT code, HSE06 single point (10 atoms, 49 k-points): 25 s on 16 vCPUs (AMD EPYC).", "Our DFT code, r²SCAN single point with band energies (10 atoms, 100 k-points, bands at 4 k-points): 13 s on 4 vCPUs (AMD EPYC).", "Our DFT code, r²SCAN DFPT Γ-point phonons, permittivity and Born charges with their ground state (10 atoms, 100 k-points, further k-points of its own for the field's response): 76 s on 16 vCPUs (AMD EPYC).", "pydefect, finite-size charge corrections, 14 runs: 2 to 3 s each on 4 vCPUs (AMD EPYC), summing to 33 s.", "Its runs, timed or not, include those on the perfect crystal, and the semilocal search for the defect's structures."]}}